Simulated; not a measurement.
{"formula": "CsNaTcO4", "space_group": "I-4", "property": "magnetic ordering temperature, exchange couplings and magnons", "method": {"name": "r²SCAN+rVV10 fit to collinear orders' energies, with a classical Monte Carlo", "program": "The DFT code and UppASD 6.0.2", "known_error": "On insulators in our tests, it came within a quarter of the measured ordering temperature for 8 of 17, and was mostly too high."}, "notes": ["These values belong to the calculated collinear order, which may well not be the real one, and another order would have others.", "The couplings are from the energies of collinear orders, with the relaxed crystal held. 14 runs were made, in cells of up to 28 atoms. The k-meshes have 30 to 72 points.", "The Curie–Weiss temperature is much rougher than an ordering temperature, and can have the wrong sign where couplings compete.", "A coupling's neighbours are the number of such pairs that an atom of its first site has, on average.", "With the same couplings, quantum spins S would have mean-field and Curie–Weiss temperatures (S + 1)/S times as large as these classical ones.", "The remaining notes are on the crystal's structure and ground state.", "Without a U, the gap in r²SCAN+rVV10 of a compound with moments on an open d shell can be several times too narrow.", "r²SCAN+rVV10 can choose the wrong magnetic order, or give one to a crystal that really has none."], "caution": "Some of these results are doubtful; see the notes after them.", "values": {"neel_temperature_K": 1.3, "mean_field_temperature_K": 3.3, "curie_weiss_temperature_K": -0.11, "model_keeps_the_order": true, "magnon_bandwidth_meV": 2.5, "fastest_magnon_speed_km_per_s": 1.0, "mean_spins_with_what_they_induce_μB": {"Tc": 1.0}, "chief_couplings": [{"pair": "Tc–Tc", "distance_Å": 6.09, "neighbours": 8, "spins": "half opposed", "J_meV": 0.1}, {"pair": "Tc–Tc", "distance_Å": 6.32, "neighbours": 4, "spins": "opposed", "J_meV": -0.21}]}, "structure": {"cell": {"a": 6.324, "c": 8.264}, "sites": [["Cs", "2a", 0, 0, 0], ["Na", "2b", 0, 0, 0.5], ["Tc", "2c", 0, 0.5, 0.25], ["O", "8g", 0.1075, 0.2841, 0.3573]], "relaxed_in": "r²SCAN+rVV10", "starting_structure": "a calculated one from the Alexandria database"}, "ground_state": {"method": "r²SCAN+rVV10", "program": "dft", "energy_above_hull_meV_per_atom": 109, "magnetic_order": "antiferromagnetic", "kind_of_order_is_decided_in_this_method": false}, "notes_on_the_results": {"notes": ["They are fitted to E = −Σ J e·e over pairs of unit vectors, so a positive J favours parallel spins. There are 4 couplings, out to 8.9 Å, which take in those of longer bonds. Of the couplings, 2 are too small to tell from none, and taken as none. The fit misses the energies by 0.00 meV per spin, where those energies span 1.3 meV per spin.", "All of one atom's couplings add up to: Tc +0.86 meV. In such a sum each counts as positive where it favours this order. In the model, parallel spins lie 0.44 meV per spin above this order, with the structure held.", "In the model this order is stable against every small turn, so no spiral, canting or other order lies lower.", "In one direction its order has next to no stiffness, since its layers or chains are hardly coupled or since couplings cancel, and a lone layer or chain of such spins never quite orders. So the Monte Carlo's figure is only an estimate: the temperature at which the order spreads across the finite sample that was simulated, or across one of its layers. Whether and where the real crystal orders would depend on its anisotropy and on quantum fluctuations, which are left out. Couplings that oppose this order cancel 33% of those that favour it. The Monte Carlo's figure is sensitive to errors in that share.", "The magnons are from linear spin-wave theory without anisotropy. The long waves' speed in the slowest direction couldn't be settled.", "The remaining notes are on the crystal's structure and ground state.", "The magnetic order is undecided, since the lowest states are too close to rank with confidence.", "The gap depends on the order: in r²SCAN+rVV10 and on the same k-points, another state, with a net moment of 1.0 μB per formula unit, has a gap that is 0.11 eV narrower."]}, "run_times": {"this_property": ["r²SCAN+rVV10 single point, 14 runs (spin-polarised): from 6 s (14 atoms, 64 k-points) to 31 s (28 atoms, 32 k-points) on 16 vCPUs, summing to 3.5 min.", "UppASD, classical Heisenberg Monte Carlo temperature scan with the model's ground state and spin waves (2 spins and 12 couplings per cell, supercells of some thousands of spins): 25 s on 16 vCPUs (AMD EPYC).", "Together these used 62 vCPU-minutes."]}}